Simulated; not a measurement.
{"formula": "Ba5Pt", "space_group": "Pmma", "property": "Bader charges", "method": {"name": "r²SCAN, with Bader's analysis of the density", "program": "our DFT code", "known_error": "In our tests on over 100 crystals, our DFT code's and VASP's mean charges of an element differed by 0.01 e in the median, and by about 0.3 e at most, in perchlorates, where our DFT code's match a calculation with all the electrons."}, "notes": ["Sites are numbered by element in the order of the structure's list, and are given only where an element's atoms differ by 0.05 e or more.", "A Bader charge is not an oxidation state: in a salt it's usually smaller, and in an alloy it also counts how the atoms share the space.", "Our own script averages the atoms' charges, and gives any maximum of the density on a bond between two like atoms of a non-metal or metalloid to those atoms.", "The values leave out spin–orbit coupling.", "The remaining notes are on the crystal's structure and ground state.", "r²SCAN can give a metal moments that are too large, or that the real one lacks, and can choose the wrong order."], "caution": "Some of these results are doubtful; see the notes after them.", "values": {"mean_charges_e": null}, "structure": {"cell": {"a": 12.302, "b": 4.641, "c": 10.864}, "sites": [["Ba", "2a", 0, 0, 0], ["Ba", "2e", 0.25, 0, 0.3827], ["Ba", "2f", 0.25, 0.5, 0.0345], ["Ba", "4j", 0.0884, 0.5, 0.6959], ["Pt", "2e", 0.25, 0, 0.8339]], "relaxed_in": "r²SCAN", "starting_structure": "a calculated one from the Alexandria database"}, "ground_state": {"method": "r²SCAN", "program": "our DFT code", "energy_above_hull_meV_per_atom": 75, "magnetic_order": "ferromagnetic", "kind_of_order_is_decided_in_this_method": false}, "notes_on_the_results": {"notes": ["A run for this analysis departs from the ground state's: a moment differs by 0.63 μB. So one of the two isn't converged, or they are in different states. For that reason its figures, which follow, don't count as the crystal's values.", "Bader charges, in e, as each element's mean: Ba +0.40 and Pt −2.02.", "Where an element's atoms differ, their charges by site are: Ba1 +0.18, Ba2 +0.22, Ba3 +0.42 and Ba4 +0.60.", "The atoms' regions have mean volumes, in Å³, of: Ba 52.8 and Pt 46.0.", "The remaining notes are on the crystal's structure and ground state.", "The magnetic order is undecided, since the lowest states are too close to rank with confidence."]}, "run_times": {"this_property": ["Our DFT code, r²SCAN single point with Bader charges (12 atoms, 144 k-points, spin-polarised): 11 min on 16 vCPUs (Intel Xeon)."]}}